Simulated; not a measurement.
{"formula": "CsKSn2Bi2", "space_group": "P3m1", "property": "spin–orbit splittings at the band edges", "method": {"name": "r²SCAN with spin–orbit coupling", "program": "dft", "known_error": "In our tests on 11 semiconductors with no atom heavier than tellurium, r²SCAN's split-off energies were typically 5% under the measured ones (in Carrier and Wei, arXiv:cond-mat/0403409), while its gaps are usually too narrow, and its spin splittings have had only one test against measurement (Sakano et al., arXiv:1205.3005)."}, "notes": ["The bands, and so the gap, were made self-consistent with spin–orbit coupling, with no atom moved.", "Coordinates of k are in the reciprocal axes of the conventional cell.", "The remaining notes are on the crystal's structure and ground state.", "The ground state's two gaps alone don't show whether spin–orbit coupling has inverted the bands.", "Without spin–orbit coupling, the gap in r²SCAN+rVV10 of a compound of Pb, Bi or Po can be far wider than the real one, as it is in PbTe and Bi₂Te₃."], "caution": "Some of these results are doubtful; see the notes after them.", "values": {"r²SCAN_gap_without_the_coupling_eV": 0.17, "r²SCAN_gap_with_the_coupling_eV": 0.13, "valence_top_at": "near k = (0.06, 0, 0)", "conduction_bottom_at": "near k = (0.02, 0, 0)", "valence_spin_splitting_meV": 150, "conduction_spin_splitting_meV": 14, "conduction_spin_splitting_coefficient_α_eV_Å": 0.18}, "structure": {"cell": {"a": 4.535, "c": 13.541}, "sites": [["Cs", "1a", 0, 0, 0], ["K", "1b", "1/3", "2/3", 0.4995], ["Sn", "1c", "2/3", "1/3", 0.3143], ["Sn", "1c", "2/3", "1/3", 0.7878], ["Bi", "1a", 0, 0, 0.6805], ["Bi", "1b", "1/3", "2/3", 0.2071]], "relaxed_in": "r²SCAN+rVV10", "starting_structure": "a calculated one from the Open Quantum Materials Database"}, "ground_state": {"method": "r²SCAN+rVV10", "program": "dft", "energy_above_hull_meV_per_atom": 7, "magnetic_order": "none"}, "notes_on_the_results": {"notes": ["In so narrow a gap the coupling may have inverted the bands, which this calculation doesn't check.", "Without the coupling, neither edge is a threefold level that lies clear of the other bands, so no split-off energy is given.", "Spins at the valence edge: the band's two branches lie 151 meV apart. The edge lies 0.092 Å⁻¹ from Γ, where time reversal makes them meet, and 367 meV higher than the band there. That is more than the splitting, so the edge has been moved by something else, and no linear coefficient describes it. Close to Γ the band's branches part by 2αk, with α of 0.13 eV Å across [0 0 1] and next to nothing along it, which doesn't count as the edge's.", "Spins at the conduction edge: the band's two branches lie 14 meV apart. The edge lies 0.033 Å⁻¹ from Γ, where time reversal makes them meet, and 4.2 meV lower than the band there. Near Γ they part by 2αk, with a linear coefficient α of 0.18 eV Å across [0 0 1] and next to nothing along it. The spins circle round the point at right angles to k, in Rashba's pattern. Their component along any one axis makes up at most 50% of their squared length, with each direction of k weighted by its splitting squared. Rashba's pattern makes up 100% of the spins' squared length, with the same weights."]}, "run_times": {"this_property": ["r²SCAN single point, 2 runs (6 atoms): 6 s (50 k-points) and 10 s (192 k-points) on 4 vCPUs (Intel Xeon).", "r²SCAN single point with band energies, 4 runs (6 atoms, 144 k-points): from 10 s (bands at 19 k-points) to 22 s (bands at 57 k-points) on 4 vCPUs (Intel Xeon), summing to 66 s.", "r²SCAN+SOC single point with band energies (6 atoms, 72 k-points, with a search for the band edges over many further k-points): 22 s on 16 vCPUs (Intel Xeon).", "Together these used 11 vCPU-minutes."]}}